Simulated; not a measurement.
{"series": "On β-ZrF₄(-111), one Zr atom takes 2 of an anionic ligand in exchange for the surface's halide", "what_changes": "the ligand", "about": "These values are gathered from the members' own records, and the series may have further members that aren't given here. A pair of members is compared in the methods that have both. The methods disagree on it if two put it in opposite orders, each by more than any stated margin, and it's otherwise too close to tell if one is within that margin. Signs are counted likewise. A percentage is null where the mean size is within the margin. Agreement between methods doesn't show that they're right.", "quantities": [{"quantity": "the energy to take up the last ligand from its acid, in eV", "methods_and_checks": ["A model of a step in thermal atomic layer etching. Materials and reagents are varied systematically, so this pair needn't be a known or workable etch. Each value is the energy of its equation's right side less the left, so a large positive one is a very unfavourable step. What isn't in square brackets is a gas. Each gas is the one written molecule, though some would condense or form dimers, as those of Al and Ga do strongly. Plane-wave PAW DFT, with no zero-point terms. Learned potentials proposed the structures, r²SCAN+rVV10 converged them, and any other method is a single point on those. RPBE has no dispersion term, so can put a state that dispersion binds, as it does a large adsorbed molecule, far too high. This sort missed our check against the temperatures at which chlorosilanes and TiCl₄ begin to etch fluoride powders, which tests only an order. Over 17 cases, the energy of an atom's whole removal from one flat face in r²SCAN+rVV10 put 28 of 38 like pairs (74%) in the measured order, where the mark was 75% and chance gives 50%. Those cases rest on seven slabs, and no other ligand or sort of surface was tested. With two or more ligands on the atom, one search alone can miss a far lower form. "], "members": [{"member": "Br", "note": "[Zr with 1 Br] + HBr → [Zr with 2 Br] + HF.", "r²SCAN+rVV10": 0.56, "HSE06-D3(BJ)": 0.38, "rev-vdW-DF2": 0.61, "RPBE": 0.86, "ωB97M-V": 0.6}, {"member": "CH₃", "note": "[Zr with 1 CH₃] + CH₄ → [Zr with 2 CH₃] + HF. With 2 CH₃, a form with a ligand on a neighbouring atom may lie lower.", "r²SCAN+rVV10": 2.94, "HSE06-D3(BJ)": 2.65, "rev-vdW-DF2": 2.83, "RPBE": 2.86, "ωB97M-V": 2.93}, {"member": "Cl", "note": "[Zr with 1 Cl] + HCl → [Zr with 2 Cl] + HF.", "r²SCAN+rVV10": 0.49, "HSE06-D3(BJ)": 0.36, "rev-vdW-DF2": 0.52, "RPBE": 0.73, "ωB97M-V": 0.52}, {"member": "C₂H₅", "note": "[Zr with 1 C₂H₅] + C₂H₆ → [Zr with 2 C₂H₅] + HF. With 2 C₂H₅, a form with a ligand on a neighbouring atom may lie lower.", "r²SCAN+rVV10": 2.78, "HSE06-D3(BJ)": 2.53, "rev-vdW-DF2": 2.69, "RPBE": 2.99, "ωB97M-V": 2.81}, {"member": "H", "note": "[Zr with 1 H] + H₂ → [Zr with 2 H] + HF. With 1 H, 1 H lies under the surface, and no way there was calculated. So that state's energy isn't that of binding on top. With 1 H, the Zr atom has moved 3.0 Å from its site. With 2 H, a form with a ligand on a neighbouring atom may lie lower. With 2 H, 1 H lies under the surface, and no way there was calculated. So that state's energy isn't that of binding on top. With 2 H, the Zr atom has moved 3.1 Å from its site.", "r²SCAN+rVV10": 1.89, "HSE06-D3(BJ)": 1.58, "rev-vdW-DF2": 1.73, "RPBE": 1.46, "ωB97M-V": 1.83}, {"member": "HCOO", "note": "[Zr with 1 HCOO] + HCOOH → [Zr with 2 HCOO] + HF.", "r²SCAN+rVV10": -0.01, "HSE06-D3(BJ)": -0.06, "rev-vdW-DF2": 0.09, "RPBE": 0.47, "ωB97M-V": -0.02}, {"member": "I", "note": "[Zr with 1 I] + HI → [Zr with 2 I] + HF. With 2 I, a form with a ligand on a neighbouring atom may lie lower.", "r²SCAN+rVV10": 0.82, "HSE06-D3(BJ)": 0.54, "rev-vdW-DF2": 0.85, "RPBE": 1.14, "ωB97M-V": 0.86}, {"member": "Me₂amd", "note": "[Zr with 1 Me₂amd] + H(Me₂amd) → [Zr with 2 Me₂amd] + HF. With 2 Me₂amd, the Zr atom has moved 3.3 Å from its site, and is already partly removed. Me₂amd is N,N'-dimethylacetamidinate.", "r²SCAN+rVV10": 0.16, "HSE06-D3(BJ)": 0.24, "rev-vdW-DF2": 0.22, "RPBE": 1.95, "ωB97M-V": 0.11}, {"member": "NMe₂", "note": "[Zr with 1 NMe₂] + HNMe₂ → [Zr with 2 NMe₂] + HF. NMe₂ is dimethylamide. By a learned potential, the surface with 2 NMe₂ on its Zr atom and 2 F fewer is metastable by about 0.8 eV.", "r²SCAN+rVV10": 1.28, "HSE06-D3(BJ)": 1.21, "rev-vdW-DF2": 1.24, "RPBE": 1.99, "ωB97M-V": 1.23}, {"member": "OCH₃", "note": "[Zr with 1 OCH₃] + CH₃OH → [Zr with 2 OCH₃] + HF.", "r²SCAN+rVV10": 0.29, "HSE06-D3(BJ)": 0.3, "rev-vdW-DF2": 0.3, "RPBE": 0.75, "ωB97M-V": 0.28}, {"member": "acac", "note": "[Zr with 1 acac] + Hacac → [Zr with 2 acac] + HF. With 2 acac, the Zr atom has moved 3.2 Å from its site, and is already partly removed. acac is acetylacetonate.", "r²SCAN+rVV10": 0.01, "HSE06-D3(BJ)": -0.04, "rev-vdW-DF2": 0.01, "RPBE": 0.8, "ωB97M-V": -0.02}, {"member": "hfac", "note": "[Zr with 1 hfac] + Hhfac → [Zr with 2 hfac] + HF. hfac is hexafluoroacetylacetonate.", "r²SCAN+rVV10": 0.12, "HSE06-D3(BJ)": 0.13, "rev-vdW-DF2": 0.18, "RPBE": 1.02, "ωB97M-V": 0.1}], "agreement": {"margin": 0.03, "all methods but RPBE": {"on_each_member's_sign": {"agree": 10, "disagree": 1, "too_close_to_tell": 1}, "on_each_pair's_order": {"agree": 63, "disagree": 0, "too_close_to_tell": 3}}, "all methods": {"on_each_member's_sign": {"agree": 10, "disagree": 2}, "on_each_pair's_order": {"agree": 50, "disagree": 13, "too_close_to_tell": 3}}, "HSE06-D3(BJ) against r²SCAN+rVV10": {"on_each_member's_sign": {"agree": 10, "disagree": 0, "too_close_to_tell": 2}, "on_each_pair's_order": {"agree": 64, "disagree": 0, "too_close_to_tell": 2}, "mean_difference": -0.126, "mean_absolute_difference_as_percent_of_the_mean_size": 15.1, "mean_absolute_difference_in_changes_between_members_as_percent_of_their_mean_size": 13.6}, "rev-vdW-DF2 against r²SCAN+rVV10": {"on_each_member's_sign": {"agree": 10, "disagree": 0, "too_close_to_tell": 2}, "on_each_pair's_order": {"agree": 65, "disagree": 0, "too_close_to_tell": 1}, "mean_difference": -0.005, "mean_absolute_difference_as_percent_of_the_mean_size": 6.5, "mean_absolute_difference_in_changes_between_members_as_percent_of_their_mean_size": 7.8}, "ωB97M-V against r²SCAN+rVV10": {"on_each_member's_sign": {"agree": 10, "disagree": 0, "too_close_to_tell": 2}, "on_each_pair's_order": {"agree": 64, "disagree": 0, "too_close_to_tell": 2}, "mean_difference": -0.00833, "mean_absolute_difference_as_percent_of_the_mean_size": 3.3, "mean_absolute_difference_in_changes_between_members_as_percent_of_their_mean_size": 3.6}, "RPBE against r²SCAN+rVV10": {"on_each_member's_sign": {"agree": 10, "disagree": 0, "too_close_to_tell": 2}, "on_each_pair's_order": {"agree": 52, "disagree": 12, "too_close_to_tell": 2}, "mean_difference": 0.474, "mean_absolute_difference_as_percent_of_the_mean_size": 59.1, "mean_absolute_difference_in_changes_between_members_as_percent_of_their_mean_size": 52.4}}}, {"quantity": "the energy for the atom to leave with its ligands, in eV", "methods_and_checks": ["A model of a step in thermal atomic layer etching. Materials and reagents are varied systematically, so this pair needn't be a known or workable etch. Each value is the energy of its equation's right side less the left, so a large positive one is a very unfavourable step. What isn't in square brackets is a gas. Each gas is the one written molecule, though some would condense or form dimers, as those of Al and Ga do strongly. Plane-wave PAW DFT, with no zero-point terms. Learned potentials proposed the structures, r²SCAN+rVV10 converged them, and any other method is a single point on those. RPBE has no dispersion term, so can put a state that dispersion binds, as it does a large adsorbed molecule, far too high. This sort missed our check against the temperatures at which chlorosilanes and TiCl₄ begin to etch fluoride powders, which tests only an order. Over 17 cases, the energy of an atom's whole removal from one flat face in r²SCAN+rVV10 put 28 of 38 like pairs (74%) in the measured order, where the mark was 75% and chance gives 50%. Those cases rest on seven slabs, and no other ligand or sort of surface was tested. With two or more ligands on the atom, one search alone can miss a far lower form. "], "members": [{"member": "Br", "note": "[Zr with 2 Br] → [vacancy] + ZrF₂Br₂.", "r²SCAN+rVV10": 2.27, "HSE06-D3(BJ)": 2.11, "rev-vdW-DF2": 1.57, "RPBE": -0.24, "ωB97M-V": 2.26}, {"member": "CH₃", "note": "[Zr with 2 CH₃] → [vacancy] + ZrF₂(CH₃)₂. With 2 CH₃, a form with a ligand on a neighbouring atom may lie lower.", "r²SCAN+rVV10": 2.17, "HSE06-D3(BJ)": 2.01, "rev-vdW-DF2": 1.5, "RPBE": -0.13, "ωB97M-V": 2.13}, {"member": "Cl", "note": "[Zr with 2 Cl] → [vacancy] + ZrF₂Cl₂.", "r²SCAN+rVV10": 2.37, "HSE06-D3(BJ)": 2.16, "rev-vdW-DF2": 1.67, "RPBE": -0.09, "ωB97M-V": 2.36}, {"member": "C₂H₅", "note": "[Zr with 2 C₂H₅] → [vacancy] + ZrF₂(C₂H₅)₂. With 2 C₂H₅, a form with a ligand on a neighbouring atom may lie lower.", "r²SCAN+rVV10": 2.57, "HSE06-D3(BJ)": 2.4, "rev-vdW-DF2": 1.88, "RPBE": -0.01, "ωB97M-V": 2.5}, {"member": "H", "note": "[Zr with 2 H] → [vacancy] + ZrH₂F₂. With 2 H, a form with a ligand on a neighbouring atom may lie lower. With 2 H, 1 H lies under the surface, and no way there was calculated. So that state's energy isn't that of binding on top. With 2 H, the Zr atom has moved 3.1 Å from its site.", "r²SCAN+rVV10": 3.17, "HSE06-D3(BJ)": 3.01, "rev-vdW-DF2": 2.66, "RPBE": 1.36, "ωB97M-V": 2.92}, {"member": "HCOO", "note": "[Zr with 2 HCOO] → [vacancy] + ZrF₂(HCOO)₂.", "r²SCAN+rVV10": 3.14, "HSE06-D3(BJ)": 2.86, "rev-vdW-DF2": 2.34, "RPBE": 0.26, "ωB97M-V": 3.13}, {"member": "I", "note": "[Zr with 2 I] → [vacancy] + ZrF₂I₂. With 2 I, a form with a ligand on a neighbouring atom may lie lower.", "r²SCAN+rVV10": 2.13, "HSE06-D3(BJ)": 2.06, "rev-vdW-DF2": 1.45, "RPBE": -0.42, "ωB97M-V": 2.13}, {"member": "Me₂amd", "note": "[Zr with 2 Me₂amd] → [vacancy] + ZrF₂(Me₂amd)₂. With 2 Me₂amd, the Zr atom has moved 3.3 Å from its site, and is already partly removed.", "r²SCAN+rVV10": 3.6, "HSE06-D3(BJ)": 3.13, "rev-vdW-DF2": 2.78, "RPBE": -0.63, "ωB97M-V": 3.58}, {"member": "NMe₂", "note": "[Zr with 2 NMe₂] → [vacancy] + ZrF₂(NMe₂)₂. By a learned potential, the surface with 2 NMe₂ on its Zr atom and 2 F fewer is metastable by about 0.8 eV.", "r²SCAN+rVV10": 3.0, "HSE06-D3(BJ)": 2.67, "rev-vdW-DF2": 2.24, "RPBE": -0.06, "ωB97M-V": 3.05}, {"member": "OCH₃", "note": "[Zr with 2 OCH₃] → [vacancy] + ZrF₂(OCH₃)₂.", "r²SCAN+rVV10": 3.19, "HSE06-D3(BJ)": 2.8, "rev-vdW-DF2": 2.43, "RPBE": 0.5, "ωB97M-V": 3.16}, {"member": "acac", "note": "[Zr with 2 acac] → [vacancy] + ZrF₂(acac)₂. With 2 acac, the Zr atom has moved 3.2 Å from its site, and is already partly removed.", "r²SCAN+rVV10": 2.71, "HSE06-D3(BJ)": 2.46, "rev-vdW-DF2": 2.03, "RPBE": -0.24, "ωB97M-V": 2.64}, {"member": "hfac", "note": "[Zr with 2 hfac] → [vacancy] + ZrF₂(hfac)₂.", "r²SCAN+rVV10": 2.35, "HSE06-D3(BJ)": 2.11, "rev-vdW-DF2": 1.61, "RPBE": -0.73, "ωB97M-V": 2.31}], "agreement": {"margin": 0.03, "all methods but RPBE": {"on_each_member's_sign": {"agree": 12, "disagree": 0}, "on_each_pair's_order": {"agree": 59, "disagree": 5, "too_close_to_tell": 2}}, "all methods": {"on_each_member's_sign": {"agree": 3, "disagree": 8, "too_close_to_tell": 1}, "on_each_pair's_order": {"agree": 40, "disagree": 23, "too_close_to_tell": 3}}, "HSE06-D3(BJ) against r²SCAN+rVV10": {"on_each_member's_sign": {"agree": 12, "disagree": 0}, "on_each_pair's_order": {"agree": 60, "disagree": 2, "too_close_to_tell": 4}, "mean_difference": -0.241, "mean_absolute_difference_as_percent_of_the_mean_size": 8.8, "mean_absolute_difference_in_changes_between_members_as_percent_of_their_mean_size": 22.7}, "rev-vdW-DF2 against r²SCAN+rVV10": {"on_each_member's_sign": {"agree": 12, "disagree": 0}, "on_each_pair's_order": {"agree": 63, "disagree": 0, "too_close_to_tell": 3}, "mean_difference": -0.709, "mean_absolute_difference_as_percent_of_the_mean_size": 26.0, "mean_absolute_difference_in_changes_between_members_as_percent_of_their_mean_size": 15.1}, "ωB97M-V against r²SCAN+rVV10": {"on_each_member's_sign": {"agree": 12, "disagree": 0}, "on_each_pair's_order": {"agree": 60, "disagree": 1, "too_close_to_tell": 5}, "mean_difference": -0.0417, "mean_absolute_difference_as_percent_of_the_mean_size": 1.8, "mean_absolute_difference_in_changes_between_members_as_percent_of_their_mean_size": 12.2}, "RPBE against r²SCAN+rVV10": {"on_each_member's_sign": {"agree": 3, "disagree": 8, "too_close_to_tell": 1}, "on_each_pair's_order": {"agree": 43, "disagree": 18, "too_close_to_tell": 5}, "mean_difference": -2.76, "mean_absolute_difference_as_percent_of_the_mean_size": 101.3, "mean_absolute_difference_in_changes_between_members_as_percent_of_their_mean_size": 109.3}}}, {"quantity": "the energy of the whole removal from this site, in eV", "methods_and_checks": ["A model of a step in thermal atomic layer etching. Materials and reagents are varied systematically, so this pair needn't be a known or workable etch. Each value is the energy of its equation's right side less the left, so a large positive one is a very unfavourable step. What isn't in square brackets is a gas. Each gas is the one written molecule, though some would condense or form dimers, as those of Al and Ga do strongly. Plane-wave PAW DFT, with no zero-point terms. Learned potentials proposed the structures, r²SCAN+rVV10 converged them, and any other method is a single point on those. RPBE has no dispersion term, so can put a state that dispersion binds, as it does a large adsorbed molecule, far too high. This sort missed our check against the temperatures at which chlorosilanes and TiCl₄ begin to etch fluoride powders, which tests only an order. Over 17 cases, the energy of an atom's whole removal from one flat face in r²SCAN+rVV10 put 28 of 38 like pairs (74%) in the measured order, where the mark was 75% and chance gives 50%. Those cases rest on seven slabs, and no other ligand or sort of surface was tested. With two or more ligands on the atom, one search alone can miss a far lower form. "], "members": [{"member": "Br", "note": "[surface] + 2 HBr → [vacancy] + ZrF₂Br₂ + 2 HF.", "r²SCAN+rVV10": 3.1, "HSE06-D3(BJ)": 2.66, "rev-vdW-DF2": 2.48, "RPBE": 0.99, "ωB97M-V": 3.17}, {"member": "CH₃", "note": "[surface] + 2 CH₄ → [vacancy] + ZrF₂(CH₃)₂ + 2 HF.", "r²SCAN+rVV10": 7.62, "HSE06-D3(BJ)": 7.04, "rev-vdW-DF2": 6.79, "RPBE": 5.27, "ωB97M-V": 7.51}, {"member": "Cl", "note": "[surface] + 2 HCl → [vacancy] + ZrF₂Cl₂ + 2 HF.", "r²SCAN+rVV10": 3.14, "HSE06-D3(BJ)": 2.71, "rev-vdW-DF2": 2.48, "RPBE": 1.0, "ωB97M-V": 3.18}, {"member": "C₂H₅", "note": "[surface] + 2 C₂H₆ → [vacancy] + ZrF₂(C₂H₅)₂ + 2 HF.", "r²SCAN+rVV10": 7.72, "HSE06-D3(BJ)": 7.21, "rev-vdW-DF2": 6.92, "RPBE": 5.62, "ωB97M-V": 7.67}, {"member": "H", "note": "[surface] + 2 H₂ → [vacancy] + ZrH₂F₂ + 2 HF.", "r²SCAN+rVV10": 7.37, "HSE06-D3(BJ)": 6.67, "rev-vdW-DF2": 6.57, "RPBE": 4.87, "ωB97M-V": 7.1}, {"member": "HCOO", "note": "[surface] + 2 HCOOH → [vacancy] + ZrF₂(HCOO)₂ + 2 HF.", "r²SCAN+rVV10": 3.13, "HSE06-D3(BJ)": 2.85, "rev-vdW-DF2": 2.55, "RPBE": 1.4, "ωB97M-V": 3.08}, {"member": "I", "note": "[surface] + 2 HI → [vacancy] + ZrF₂I₂ + 2 HF.", "r²SCAN+rVV10": 3.35, "HSE06-D3(BJ)": 2.86, "rev-vdW-DF2": 2.74, "RPBE": 1.24, "ωB97M-V": 3.45}, {"member": "Me₂amd", "note": "[surface] + 2 H(Me₂amd) → [vacancy] + ZrF₂(Me₂amd)₂ + 2 HF.", "r²SCAN+rVV10": 3.57, "HSE06-D3(BJ)": 3.12, "rev-vdW-DF2": 2.91, "RPBE": 1.94, "ωB97M-V": 3.48}, {"member": "NMe₂", "note": "[surface] + 2 HNMe₂ → [vacancy] + ZrF₂(NMe₂)₂ + 2 HF.", "r²SCAN+rVV10": 5.06, "HSE06-D3(BJ)": 4.6, "rev-vdW-DF2": 4.25, "RPBE": 3.01, "ωB97M-V": 5.09}, {"member": "OCH₃", "note": "[surface] + 2 CH₃OH → [vacancy] + ZrF₂(OCH₃)₂ + 2 HF.", "r²SCAN+rVV10": 3.58, "HSE06-D3(BJ)": 3.15, "rev-vdW-DF2": 2.79, "RPBE": 1.45, "ωB97M-V": 3.53}, {"member": "acac", "note": "[surface] + 2 Hacac → [vacancy] + ZrF₂(acac)₂ + 2 HF.", "r²SCAN+rVV10": 2.31, "HSE06-D3(BJ)": 1.99, "rev-vdW-DF2": 1.79, "RPBE": 0.83, "ωB97M-V": 2.14}, {"member": "hfac", "note": "[surface] + 2 Hhfac → [vacancy] + ZrF₂(hfac)₂ + 2 HF.", "r²SCAN+rVV10": 2.33, "HSE06-D3(BJ)": 2.07, "rev-vdW-DF2": 1.81, "RPBE": 0.94, "ωB97M-V": 2.23}], "agreement": {"margin": 0.03, "all methods but RPBE": {"on_each_member's_sign": {"agree": 12, "disagree": 0}, "on_each_pair's_order": {"agree": 59, "disagree": 3, "too_close_to_tell": 4}}, "all methods": {"on_each_member's_sign": {"agree": 12, "disagree": 0}, "on_each_pair's_order": {"agree": 59, "disagree": 4, "too_close_to_tell": 3}}, "HSE06-D3(BJ) against r²SCAN+rVV10": {"on_each_member's_sign": {"agree": 12, "disagree": 0}, "on_each_pair's_order": {"agree": 61, "disagree": 0, "too_close_to_tell": 5}, "mean_difference": -0.446, "mean_absolute_difference_as_percent_of_the_mean_size": 10.2, "mean_absolute_difference_in_changes_between_members_as_percent_of_their_mean_size": 6.3}, "rev-vdW-DF2 against r²SCAN+rVV10": {"on_each_member's_sign": {"agree": 12, "disagree": 0}, "on_each_pair's_order": {"agree": 61, "disagree": 0, "too_close_to_tell": 5}, "mean_difference": -0.683, "mean_absolute_difference_as_percent_of_the_mean_size": 15.7, "mean_absolute_difference_in_changes_between_members_as_percent_of_their_mean_size": 6.1}, "ωB97M-V against r²SCAN+rVV10": {"on_each_member's_sign": {"agree": 12, "disagree": 0}, "on_each_pair's_order": {"agree": 60, "disagree": 0, "too_close_to_tell": 6}, "mean_difference": -0.0542, "mean_absolute_difference_as_percent_of_the_mean_size": 2.2, "mean_absolute_difference_in_changes_between_members_as_percent_of_their_mean_size": 5.4}, "RPBE against r²SCAN+rVV10": {"on_each_member's_sign": {"agree": 12, "disagree": 0}, "on_each_pair's_order": {"agree": 60, "disagree": 1, "too_close_to_tell": 5}, "mean_difference": -1.98, "mean_absolute_difference_as_percent_of_the_mean_size": 45.4, "mean_absolute_difference_in_changes_between_members_as_percent_of_their_mean_size": 17.4}}}, {"quantity": "the energy of the whole removal from the bulk crystal, in eV", "methods_and_checks": ["A model of a step in thermal atomic layer etching. Materials and reagents are varied systematically, so this pair needn't be a known or workable etch. Each value is the energy of its equation's right side less the left, so a large positive one is a very unfavourable step. What isn't in square brackets is a gas. Each gas is the one written molecule, though some would condense or form dimers, as those of Al and Ga do strongly. Plane-wave PAW DFT, with no zero-point terms. Learned potentials proposed the structures, r²SCAN+rVV10 converged them, and any other method is a single point on those. RPBE has no dispersion term, so can put a state that dispersion binds, as it does a large adsorbed molecule, far too high. This sort missed our check against the temperatures at which chlorosilanes and TiCl₄ begin to etch fluoride powders, which tests only an order. Over 17 cases, the energy of an atom's whole removal from one flat face in r²SCAN+rVV10 put 28 of 38 like pairs (74%) in the measured order, where the mark was 75% and chance gives 50%. Those cases rest on seven slabs, and no other ligand or sort of surface was tested. With two or more ligands on the atom, one search alone can miss a far lower form. "], "members": [{"member": "Br", "note": "[Zr's share of the crystal] + 2 HBr → ZrF₂Br₂ + 2 HF.", "r²SCAN+rVV10": 2.95, "HSE06-D3(BJ)": 2.52, "rev-vdW-DF2": 2.34, "RPBE": 0.84, "ωB97M-V": 3.05}, {"member": "CH₃", "note": "[Zr's share of the crystal] + 2 CH₄ → ZrF₂(CH₃)₂ + 2 HF.", "r²SCAN+rVV10": 7.46, "HSE06-D3(BJ)": 6.91, "rev-vdW-DF2": 6.66, "RPBE": 5.12, "ωB97M-V": 7.38}, {"member": "Cl", "note": "[Zr's share of the crystal] + 2 HCl → ZrF₂Cl₂ + 2 HF.", "r²SCAN+rVV10": 2.98, "HSE06-D3(BJ)": 2.58, "rev-vdW-DF2": 2.35, "RPBE": 0.85, "ωB97M-V": 3.06}, {"member": "C₂H₅", "note": "[Zr's share of the crystal] + 2 C₂H₆ → ZrF₂(C₂H₅)₂ + 2 HF.", "r²SCAN+rVV10": 7.56, "HSE06-D3(BJ)": 7.08, "rev-vdW-DF2": 6.79, "RPBE": 5.47, "ωB97M-V": 7.55}, {"member": "H", "note": "[Zr's share of the crystal] + 2 H₂ → ZrH₂F₂ + 2 HF.", "r²SCAN+rVV10": 7.22, "HSE06-D3(BJ)": 6.54, "rev-vdW-DF2": 6.44, "RPBE": 4.72, "ωB97M-V": 6.98}, {"member": "HCOO", "note": "[Zr's share of the crystal] + 2 HCOOH → ZrF₂(HCOO)₂ + 2 HF.", "r²SCAN+rVV10": 2.97, "HSE06-D3(BJ)": 2.72, "rev-vdW-DF2": 2.42, "RPBE": 1.25, "ωB97M-V": 2.96}, {"member": "I", "note": "[Zr's share of the crystal] + 2 HI → ZrF₂I₂ + 2 HF.", "r²SCAN+rVV10": 3.19, "HSE06-D3(BJ)": 2.73, "rev-vdW-DF2": 2.61, "RPBE": 1.09, "ωB97M-V": 3.33}, {"member": "Me₂amd", "note": "[Zr's share of the crystal] + 2 H(Me₂amd) → ZrF₂(Me₂amd)₂ + 2 HF.", "r²SCAN+rVV10": 3.42, "HSE06-D3(BJ)": 2.99, "rev-vdW-DF2": 2.77, "RPBE": 1.79, "ωB97M-V": 3.36}, {"member": "NMe₂", "note": "[Zr's share of the crystal] + 2 HNMe₂ → ZrF₂(NMe₂)₂ + 2 HF.", "r²SCAN+rVV10": 4.91, "HSE06-D3(BJ)": 4.47, "rev-vdW-DF2": 4.11, "RPBE": 2.86, "ωB97M-V": 4.97}, {"member": "OCH₃", "note": "[Zr's share of the crystal] + 2 CH₃OH → ZrF₂(OCH₃)₂ + 2 HF.", "r²SCAN+rVV10": 3.43, "HSE06-D3(BJ)": 3.02, "rev-vdW-DF2": 2.66, "RPBE": 1.3, "ωB97M-V": 3.41}, {"member": "acac", "note": "[Zr's share of the crystal] + 2 Hacac → ZrF₂(acac)₂ + 2 HF.", "r²SCAN+rVV10": 2.16, "HSE06-D3(BJ)": 1.86, "rev-vdW-DF2": 1.65, "RPBE": 0.68, "ωB97M-V": 2.02}, {"member": "hfac", "note": "[Zr's share of the crystal] + 2 Hhfac → ZrF₂(hfac)₂ + 2 HF.", "r²SCAN+rVV10": 2.17, "HSE06-D3(BJ)": 1.94, "rev-vdW-DF2": 1.68, "RPBE": 0.8, "ωB97M-V": 2.11}], "agreement": {"margin": 0.03, "all methods but RPBE": {"on_each_member's_sign": {"agree": 12, "disagree": 0}, "on_each_pair's_order": {"agree": 59, "disagree": 3, "too_close_to_tell": 4}}, "all methods": {"on_each_member's_sign": {"agree": 12, "disagree": 0}, "on_each_pair's_order": {"agree": 59, "disagree": 4, "too_close_to_tell": 3}}, "HSE06-D3(BJ) against r²SCAN+rVV10": {"on_each_member's_sign": {"agree": 12, "disagree": 0}, "on_each_pair's_order": {"agree": 60, "disagree": 0, "too_close_to_tell": 6}, "mean_difference": -0.422, "mean_absolute_difference_as_percent_of_the_mean_size": 10.0, "mean_absolute_difference_in_changes_between_members_as_percent_of_their_mean_size": 6.3}, "rev-vdW-DF2 against r²SCAN+rVV10": {"on_each_member's_sign": {"agree": 12, "disagree": 0}, "on_each_pair's_order": {"agree": 61, "disagree": 0, "too_close_to_tell": 5}, "mean_difference": -0.662, "mean_absolute_difference_as_percent_of_the_mean_size": 15.7, "mean_absolute_difference_in_changes_between_members_as_percent_of_their_mean_size": 6.1}, "ωB97M-V against r²SCAN+rVV10": {"on_each_member's_sign": {"agree": 12, "disagree": 0}, "on_each_pair's_order": {"agree": 60, "disagree": 0, "too_close_to_tell": 6}, "mean_difference": -0.02, "mean_absolute_difference_as_percent_of_the_mean_size": 2.0, "mean_absolute_difference_in_changes_between_members_as_percent_of_their_mean_size": 5.5}, "RPBE against r²SCAN+rVV10": {"on_each_member's_sign": {"agree": 12, "disagree": 0}, "on_each_pair's_order": {"agree": 60, "disagree": 1, "too_close_to_tell": 5}, "mean_difference": -1.97, "mean_absolute_difference_as_percent_of_the_mean_size": 46.9, "mean_absolute_difference_in_changes_between_members_as_percent_of_their_mean_size": 17.5}}}]}